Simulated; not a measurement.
{"formula": "CeSbTe", "space_group": "P4/nmm", "property": "altermagnetism and spin splitting", "method": {"name": "r²SCAN+rVV10", "program": "dft", "known_error": "Its classing of a given order agreed with a second analysis for all 137 antiferromagnets in our tests, so it is as sure as the calculated order and structure."}, "notes": ["These values belong to the calculated collinear order, which may well not be the real one, and another order would have others.", "The values leave out spin–orbit coupling.", "The remaining notes are on the crystal's structure and ground state.", "r²SCAN leaves the 4f electron of trivalent Ce at the Fermi level, which can make an insulator a metal. A partly filled 4f shell has several states in r²SCAN, and a calculation can end in one that is up to 0.1 eV per atom above the lowest.", "r²SCAN+rVV10 can give a metal moments that are too large, or that the real one lacks, and can choose the wrong order."], "caution": "The crystal's structure or ground state is in some doubt; see the notes after the results.", "structure": {"origin_choice": 2, "cell": {"a": 4.364, "c": 9.408}, "sites": [["Ce", "2c", 0.25, 0.25, 0.2759], ["Sb", "2a", 0.75, 0.25, 0], ["Te", "2c", 0.25, 0.25, 0.6285]], "relaxed_in": "r²SCAN+rVV10", "starting_structure": "a calculated one from the Materials Project"}, "values": {"is_altermagnet": false, "largest_spin_moment_within_a_sphere_μB": 0.93}, "ground_state": {"method": "r²SCAN+rVV10", "program": "dft", "energy_above_hull_meV_per_atom": 0, "magnetic_order": "antiferromagnetic", "kind_of_order_is_decided_in_this_method": false}, "notes_on_the_results": {"notes": ["In the calculated order, spins are opposed in all of the Ce–Ce pairs at 4.36 Å and in half at 5.23 Å. The real crystal's pattern can be another.", "It isn't an altermagnet, since a translation takes one spin's atoms to the other's, which makes the two spins' bands the same at every k-point. None of the orders that were searched is one.", "The remaining notes are on the crystal's structure and ground state.", "The magnetic order is undecided, since the states that were compared may fill their orbitals differently."]}}